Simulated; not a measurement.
{"formula": "ZrTiN2", "space_group": "P4/mmm", "property": "phonon-limited electrical resistivity", "method": {"name": "Harmonic phonons and their coupling to the electrons by linear response in r²SCAN, without spin–orbit coupling, and then the Boltzmann equation, whose result our own script scales to the converged plasma energy", "program": "dft", "known_error": "In our tests it gave 0.35 to 1.6 times the measured resistivities of 37 compounds, and typically 0.85 times."}, "notes": ["The resistivity is the ordered model's. Scattering by disorder is left out, and can far outweigh the phonons', so the disordered alloy's may be many times higher.", "The mesh of phonons stands for a supercell 13 Å wide. The electrons' smearing of 0.4 eV, with which the phonons were calculated, can hide a weak charge-density wave.", "The resistivity that is given without an axis is the inverse of the conductivity's mean over directions, the mean free path is a mean too, and the plasma energy a root mean square.", "In our tests on 20 superconductors, λ in r²SCAN was typically 1.5 times the value inferred from experiment."], "caution": "Some of these results are doubtful; see the notes after them.", "values": {"resistivity_300K_microohm_cm": 25, "resistivity_by_axis_300K_microohm_cm": {"a": 27, "c": 22}, "resistivity_rise_300K_percent_per_K": 0.39, "resistivity_77K_microohm_cm": 3.2, "resistivity_of_8nm_wire_along_best_of_three_axes_300K_microohm_cm": 27, "current_weighted_mean_free_path_300K_nm": 2.8, "drude_lifetime_300K_fs": 3.2, "electronic_thermal_conductivity_by_wiedemann_franz_300K_W_per_m_K": 29, "plasma_energy_eV": 7.7, "plasma_energy_by_axis_eV": {"a": 7.7, "c": 7.7}, "root_mean_square_fermi_speed_1e6_m_per_s": 0.78, "states_of_both_spins_at_fermi_level_per_eV_per_atom": 0.41, "electron_phonon_coupling_lambda": 1.05, "transport_electron_phonon_coupling": 1.44, "phonon_energy_below_which_half_of_the_transport_coupling_lies_meV": 19, "phonon_energy_below_which_half_of_the_resistivity_at_77K_lies_meV": 15}, "structure": {"cell": {"a": 3.141, "c": 4.427}, "sites": [["Zr", "1a", 0, 0, 0], ["Ti", "1d", 0.5, 0.5, 0.5], ["N", "1b", 0, 0, 0.5], ["N", "1c", 0.5, 0.5, 0]], "relaxed_in": "r²SCAN", "starting_structure": "an ordered model of a disordered alloy, made by putting other elements into a structure from the Materials Project or the Crystallography Open Database and relaxing it with the learned potential PET-OMat"}, "ground_state": {"method": "r²SCAN", "program": "dft", "energy_above_hull_meV_per_atom": 87, "magnetic_order": "none"}, "notes_on_the_results": {"notes": ["In μΩ cm, the resistivity is 1207 times the transport coupling, λ_tr, over the square of the plasma energy in eV, times 0.90 for how fully 300 K excites the phonons, and times 0.96 for the rest: the current favours the states that scatter least, and the bands change within kT of the Fermi level. The rise with temperature and the value at 77 K are by Ziman's formula, which at 77 K lay 10 to 80% above the full Boltzmann equation in our tests.", "The mean free path is so short that a real crystal's resistivity would begin to saturate, below the value given. The wire is a square one along c, the best of three directions at right angles, whose walls scatter every electron diffusely. Wires in other directions may differ: in our two tests on cubic metals, they gave up to 7% more in NiAl, and about twice as much in ReO₃.", "The mean free path isn't scaled to the converged plasma energy, and its convergence with the mesh for the Fermi surface wasn't checked. With an eighth of the points on the mesh for the Fermi surface, the resistivity comes out 3% lower, and changes by up to 3% along single directions, and the wire's differs by 1%. The full mesh's density of states is within 3% of the converged one. The phonons' own mesh wasn't refined.", "The remaining notes are on the crystal's structure and ground state.", "Another structure of this formula, one from the Materials Project in space group R-3m, lies 27 meV per atom below the crystal."]}, "run_times": {"this_property": ["r²SCAN single point (4 atoms, 192 k-points): 4 s on 4 vCPUs (AMD EPYC).", "r²SCAN relaxation (4 atoms, 864 k-points, 4 steps): 7 s on 4 vCPUs (AMD EPYC).", "r²SCAN relaxation (4 atoms, 4,840 k-points, 4 steps): 7 s on 16 vCPUs (AMD EPYC).", "r²SCAN DFPT electron–phonon coupling with its ground state, Boltzmann resistivity and Eliashberg equations (4 atoms, 864 k-points, 32-point q-mesh, 16,384-point fine k- and q-mesh): 16 min on 16 vCPUs (AMD EPYC).", "Together these used 4.3 vCPU-hours."]}}